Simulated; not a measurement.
{"formula": "Rb2Cu2SeS", "space_group": "Amm2", "property": "electric field gradients and quadrupole couplings", "method": {"name": "r²SCAN+rVV10", "program": "dft", "known_error": "In our tests on 74 crystals, 83 quadrupole couplings of various elements lay typically 10% from the measured ones, and within 25% four times in five, though small ones can be far off."}, "notes": ["The gradients are for atoms at rest. Vzz is the tensor's principal value of largest size. A coupling is the size of eQVzz/h, for the isotope's tabulated quadrupole moment Q (Stone, IAEA, INDC(NDS)-0833, 2021). A site's number counts its element's sites in the structure's order.", "The remaining notes are on the crystal's structure and ground state.", "r²SCAN+rVV10 puts Cu's and Ag's filled d levels too high, so such a compound's gap is typically 0.6 to 1.1 eV too narrow, and can close."], "caution": "Some of these results are doubtful; see the notes after them.", "values": {"sites": {"Rb1": {"Vzz_1e21_V_per_m2": 2.71, "asymmetry": 0.23, "isotope": "87Rb", "quadrupole_coupling_size_MHz": 8.76, "highest_NQR_line_MHz": 4.42}, "Rb2": {"Vzz_1e21_V_per_m2": 2.73, "asymmetry": 0.06, "isotope": "87Rb", "quadrupole_coupling_size_MHz": 8.8, "highest_NQR_line_MHz": 4.4}, "Cu": {"Vzz_1e21_V_per_m2": -8.91, "asymmetry": 0.09, "Vzz_axis": "along its bonds to S and Se", "isotope": "63Cu", "quadrupole_coupling_size_MHz": 47.4, "highest_NQR_line_MHz": 23.7}, "Se": {"Vzz_1e21_V_per_m2": 11.6, "asymmetry": 1.0}, "S": {"Vzz_1e21_V_per_m2": -5.04, "asymmetry": 0.58, "isotope": "33S", "quadrupole_coupling_size_MHz": 8.46, "highest_NQR_line_MHz": 4.46}}}, "structure": {"cell": {"a": 4.972, "b": 5.009, "c": 14.7}, "sites": [["Rb", "2a", 0, 0, 0], ["Rb", "2b", 0.5, 0, 0.2944], ["Cu", "4c", 0.2512, 0, 0.6401], ["Se", "2a", 0, 0, 0.7688], ["S", "2b", 0.5, 0, 0.5209]], "relaxed_in": "r²SCAN+rVV10", "starting_structure": "a calculated one from the Open Quantum Materials Database"}, "ground_state": {"method": "r²SCAN+rVV10", "program": "dft", "energy_above_hull_meV_per_atom": 2, "magnetic_order": "none"}, "notes_on_the_results": {"notes": ["Among the atoms of Cu, Vzz lies along 2 different directions.", "By Löwdin's projections, Cu's d orbitals hold 9.79 electrons, and dxy + dx²−y² − (dxz + dyz)/2 − dz² is +0.16, with z along the axis of Vzz. These counts move charge from anions to cations, so they compare only between sites with like neighbours, and to about 0.03 electron. A positive imbalance makes Vzz more positive, but uneven p orbitals, which aren't counted, often outweigh it.", "Where the asymmetry is near 1, Vzz's sign and axis say little."]}, "run_times": {"this_property": ["r²SCAN+rVV10 single point with electric field gradients (6 atoms, 216 k-points): 28 s on 4 vCPUs (Intel Xeon).", "r²SCAN+rVV10 single point (6 atoms, 216 k-points): 43 s on 4 vCPUs (Intel Xeon).", "Together these used 4.7 vCPU-minutes."]}}